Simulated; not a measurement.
{"formula": "LiSr4Ag3", "space_group": "Pmm2", "property": "orbital make-up of the electronic states", "method": {"name": "r²SCAN, with Löwdin's projections of the states", "program": "our DFT code", "known_error": "In our tests on 61 crystals, our DFT code and VASP agreed within 0.05 eV on a centre and 1 point on a share nine times in ten, but another choice of orbitals often changes a share by 10 to 60% of itself, and typically moves a centre by 0.1 eV, or by 0.3 for an early metal's d and 0.7 for a metal's p."}, "notes": ["Our DFT code projects the states on free atoms' orbitals, made orthogonal by Löwdin's method, and our own script averages over energy, so counts and shares are approximate.", "A shell's centre is the mean energy of the middle 80% of its filled states, over all its element's atoms, and its marks are the means around their 10% and 90% points. Its count includes its share of the bonds, so a formally empty shell has one too.", "Energies are from the Fermi level, and states are counted down to −12 eV. A shell may have gaps between its marks, so its centre is a mean and needn't be a level. Weight in a distant band can pull a mark far out, and the centre too.", "Densities of states are of both spins, and are converged to about 5%, except beside narrow peaks and in dips. Those at the Fermi level are averaged over about 0.1 eV, so beside a steep edge they take in its tail.", "The empty d shell of Sr is projected on for the shares, and not for the counts.", "The d shell of Sr is wide enough to take in part of the neighbours' states, so its weight at the Fermi level can be too high."], "caution": "Some of these results are doubtful; see the notes after them.", "structure": {"cell": {"a": 4.545, "b": 4.758, "c": 12.17}, "sites": [["Li", "1a", 0, 0, 0], ["Sr", "1a", 0, 0, 0.3144], ["Sr", "1b", 0, 0.5, 0.5858], ["Sr", "1c", 0.5, 0, 0.7957], ["Sr", "1d", 0.5, 0.5, 0.0901], ["Ag", "1b", 0, 0.5, 0.879], ["Ag", "1c", 0.5, 0, 0.5153], ["Ag", "1d", 0.5, 0.5, 0.3815]], "relaxed_in": "r²SCAN", "starting_structure": "a calculated one from the Alexandria database"}, "values": {"filled_shells": {"Ag 4d": {"electrons_per_atom": 9.9, "centre_eV": -4.97, "lower_mark_eV": -5.5, "upper_mark_eV": -4.5}}, "states_at_the_fermi_level_per_eV_per_atom": 0.63, "mean_states_per_eV_per_atom_in_ranges_from_the_fermi_level": {"−1.5 to 0 eV": 0.44, "−0.3 to 0 eV": 0.54, "0 to 0.3 eV": 0.64, "0 to 1.5 eV": 0.97}, "shares_at_the_fermi_level_percent": {"Sr 4d": 59, "Ag 4d": 2, "the rest": 40}, "states_at_the_fermi_level_per_eV_per_atom_of_its_element": {"Sr 4d": 0.74, "Ag 4d": 0.026}}, "ground_state": {"method": "r²SCAN", "program": "our DFT code", "energy_above_hull_meV_per_atom": 9, "magnetic_order": "none"}, "notes_on_the_results": {"notes": ["Within 1.5 eV of the Fermi level the density of states, per eV and atom and averaged over about 0.1 eV, is highest (1.25) at +1.15 eV. Within 1.5 eV of the Fermi level it is lowest (0.29) at −0.90 eV.", "The rest of the states lies in shells that aren't named, such as most elements' outer s, or in no orbital, as between the atoms. At the Fermi level it is so large that the named shells are a poor description. Most metals' empty p shells aren't projected on, so their neighbours' counts and shares take in part of that weight."]}, "run_times": {"this_property": ["Our DFT code, r²SCAN single point with density of states, 2 runs (8 atoms, 192 k-points, 1,260-point k-mesh for the density of states): 56 to 91 s each on 16 vCPUs (Intel Xeon).", "Of these, the runs added for the analysis of the shells (methods run: r²SCAN) used 24 vCPU-minutes.", "Of these, the runs added for the analysis of the Fermi level (methods run: r²SCAN) used 15 vCPU-minutes.", "A calculation may also rest on runs that weren't added for it."]}}